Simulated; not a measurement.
{"formula": "C19H13NO", "space_group": "P-1", "property": "band gap", "method": {"name": "HSE06, without phonons or spin–orbit coupling, but for the values that name the coupling", "program": "dft", "known_error": ""}, "notes": ["HSE06's band edges were sought on its k-mesh, at points where the ground state's bands lie at or near their edges, and where its own levels pointed to a narrower gap. So a place that symmetry doesn't fix is usually taken from those bands, and is only rough.", "Coordinates of k are in the reciprocal axes of the conventional cell."], "structure": {"cell": {"a": 8.392, "b": 8.935, "c": 9.286, "alpha": 67.39, "beta": 78.17, "gamma": 77.56}, "sites": [["C", "2i", 0.0024, 0.179, 0.2967], ["C", "2i", 0.014, 0.9542, 0.7408], ["C", "2i", 0.0362, 0.2272, 0.8132], ["C", "2i", 0.0485, 0.3643, 0.8477], ["C", "2i", 0.1143, 0.9115, 0.2798], ["C", "2i", 0.143, 0.1831, 0.3489], ["C", "2i", 0.1619, 0.9512, 0.8014], ["C", "2i", 0.1643, 0.092, 0.8433], ["C", "2i", 0.181, 0.3636, 0.9147], ["C", "2i", 0.221, 0.6321, 0.2928], ["C", "2i", 0.227, 0.5375, 0.451], ["C", "2i", 0.2596, 0.9184, 0.3289], ["C", "2i", 0.273, 0.0524, 0.3621], ["C", "2i", 0.297, 0.0951, 0.9123], ["C", "2i", 0.3058, 0.2279, 0.9494], ["C", "2i", 0.3335, 0.5925, 0.1759], ["C", "2i", 0.3497, 0.4025, 0.493], ["C", "2i", 0.4536, 0.4555, 0.2189], ["C", "2i", 0.4631, 0.3617, 0.3768], ["H", "2i", 0.047, 0.5301, 0.1771], ["H", "2i", 0.1006, 0.7218, 0.7178], ["H", "2i", 0.138, 0.5714, 0.54], ["H", "2i", 0.155, 0.2859, 0.3784], ["H", "2i", 0.1875, 0.4704, 0.9408], ["H", "2i", 0.3251, 0.6698, 0.0536], ["H", "2i", 0.3612, 0.8189, 0.3387], ["H", "2i", 0.3561, 0.3309, 0.6166], ["H", "2i", 0.3867, 0.0573, 0.3973], ["H", "2i", 0.392, -0.0114, 0.9346], ["H", "2i", 0.4067, 0.2282, 1.0055], ["H", "2i", 0.44, 0.7427, 0.5934], ["H", "2i", 0.4574, 0.5792, 0.8693], ["O", "2i", 0.2778, 0.8358, 0.8176], ["N", "2i", 0.098, 0.7751, 0.2506]], "relaxed_in": "r²SCAN+rVV10", "starting_structure": "a measured one from the Crystallography Open Database"}, "values": {"band_gap_eV": 3.07, "gap_type": "indirect", "valence_top_at": "zone-boundary point k = (0.5, 0, 0)", "conduction_bottom_at": "zone-boundary point k = (0, 0, 0.5)", "least_direct_gap_eV": 3.12, "least_direct_gap_at": "near k = (−0.4, 0.2, 0.45)", "band_gap_with_spin_orbit_eV": 3.07}, "ground_state": {"method": "r²SCAN+rVV10", "program": "dft", "energy_above_hull_meV_per_atom": 178, "band_gap_eV": 2.44, "magnetic_order": "none"}, "notes_on_the_results": {"notes": ["Spin–orbit coupling doesn't change the gap in r²SCAN on this structure, and so is taken not to change HSE06's.", "The remaining notes are on the crystal's structure and ground state.", "Its volume ends 7% smaller than in the measured structure from which it began. The calculation leaves out thermal and zero-point expansion."]}, "run_times": {"this_property": ["HSE06 single point with band energies (68 atoms, 18 k-points, bands at 7 k-points): 45 s on 32 vCPUs (Intel Xeon).", "r²SCAN single point, 2 runs (68 atoms): 11 s (3×3×3 k-mesh) and 13 s (80 k-points) on 16 vCPUs.", "r²SCAN single point with band energies, 2 runs (68 atoms, 3×3×3 k-mesh): 15 s (bands at 52 k-points) and 44 s (bands at 97 k-points) on 16 vCPUs.", "r²SCAN+SOC single point with band energies (68 atoms, 3×3×3 k-mesh, with a search for the band edges over many further k-points): 17 s on 16 vCPUs (AMD EPYC).", "Together these used 51 vCPU-minutes.", "Of these, the runs added for a study of the band edges with spin–orbit coupling (methods run: r²SCAN, r²SCAN+SOC) used 27 vCPU-minutes.", "A calculation may also rest on runs that weren't added for it."]}}